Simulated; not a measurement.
{"formula": "Na3Eu(CO3)3", "space_group": "Ama2", "property": "electronic permittivity and Born charges", "method": {"name": "HSE06 perturbation theory, with the ions held, on the structure from r²SCAN, in its magnetic order and averaged over that order's domains", "program": "dft", "known_error": "In our tests of HSE06 on 15 magnetic insulators, beside four in which it gave no value or didn't finish, the electronic permittivity was typically 6% from the measured one, and no crystal's mean error was much over 10%, except in two compounds of Eu, whose values were 20 and 51% too high."}, "notes": ["The indices and the reflectance, at normal incidence, hold well below the gap and above the vibrations, and the polarisability is by Clausius and Mossotti's relation. A single permittivity is a mean over directions, and the single index and the reflectance follow from the mean electronic permittivity. The principal indices are listed lowest first, and the birefringence is their spread.", "Tensors have x along a and y in the plane of a and b, and a Born tensor is that of the atom at its site's listed position, with a row for each direction of the field. An element's sites are numbered in the structure's order.", "The structure's stability wasn't tested in HSE06.", "The remaining notes are on the crystal's structure and ground state.", "r²SCAN puts Eu's filled 4f levels too high, which narrows the gap of a compound of divalent Eu or closes it, and its volume can be 5% too small. It also binds trivalent Eu too weakly, by about 0.6 eV for each Eu atom beyond its usual error, in our test against measurement.", "Beside the open 4f shell of trivalent Ce, Eu or Yb, the gap in r²SCAN usually opens at the 4f levels, and was 4 to 8 times too narrow in our tests on five oxides.", "r²SCAN can choose the wrong magnetic order, or give one to a crystal that really has none."], "caution": "Some of these results are doubtful; see the notes after them.", "structure": {"cell": {"a": 9.941, "b": 11.006, "c": 7.144}, "sites": [["Na", "4a", 0, 0, 0], ["Na", "4b", 0.25, 0.0164, 0.3189], ["Na", "4b", 0.25, 0.2936, 0.4327], ["Eu", "4b", 0.25, 0.2266, 0.9293], ["C", "4b", 0.25, 0.0105, 0.703], ["C", "8c", 0.0011, 0.2976, 0.7582], ["O", "4b", 0.25, 0.0076, 0.8858], ["O", "4b", 0.25, 0.1146, 0.6231], ["O", "4b", 0.25, 0.4118, 0.1094], ["O", "8c", 0.0098, 0.1984, 0.8507], ["O", "8c", 0.1101, 0.3584, 0.7273], ["O", "8c", 0.1127, 0.1624, 0.2011]], "relaxed_in": "r²SCAN", "starting_structure": "a measured one from the Crystallography Open Database"}, "values": {"electronic_permittivity": 2.5, "refractive_index": 1.58, "principal_refractive_indices": [1.55, 1.586, 1.607], "birefringence": 0.057, "reflectance_below_the_gap": 0.051, "electronic_polarisability_Å3_per_formula_unit": 15.6, "electronic_permittivity_tensor": [[2.58, 0, 0], [0, 2.51, 0], [0, 0, 2.4]], "born_charges_e": [{"site": "Na1", "mean": 1.16, "tensor": [[1.01, 0.04, 0], [0.07, 1.35, 0], [0, 0, 1.11]]}, {"site": "Na2", "mean": 1.13, "tensor": [[1.08, 0, 0], [0, 1.21, -0.02], [0, -0.02, 1.1]]}, {"site": "Na3", "mean": 1.14, "tensor": [[1.21, 0, 0], [0, 1.05, -0.17], [0, -0.09, 1.17]]}, {"site": "Eu", "mean": 3.88, "tensor": [[4.27, 0, 0], [0, 3.55, 0.63], [0, 0.37, 3.81]]}, {"site": "C1", "mean": 2.21, "tensor": [[0.3, 0, 0], [0, 3.6, 0.66], [0, 0.59, 2.74]]}, {"site": "C2", "mean": 2.15, "tensor": [[3.33, -0.27, 0.56], [0.04, 1.92, -0.92], [0.8, -1.23, 1.19]]}, {"site": "O1", "mean": -1.52, "tensor": [[-0.75, 0, 0], [0, -1.69, -0.32], [0, -0.18, -2.13]]}, {"site": "O2", "mean": -1.43, "tensor": [[-0.61, 0, 0], [0, -2.25, 0.15], [0, 0.05, -1.43]]}, {"site": "O3", "mean": -1.72, "tensor": [[-0.65, 0, 0], [0, -2.85, -1.26], [0, -1.19, -1.66]]}, {"site": "O4", "mean": -1.42, "tensor": [[-1.57, 0.15, -0.27], [0.07, -1.53, 0.56], [-0.3, 0.72, -1.16]]}, {"site": "O5", "mean": -1.47, "tensor": [[-2.12, -0.26, -0.19], [-0.37, -1.31, 0.27], [-0.2, 0.36, -0.98]]}, {"site": "O6", "mean": -1.69, "tensor": [[-2.58, 0.41, 0.8], [0.33, -1.07, -0.11], [0.9, -0.24, -1.41]]}]}, "ground_state": {"method": "r²SCAN", "program": "dft", "energy_above_hull_meV_per_atom": 0, "magnetic_order": "ferromagnetic", "kind_of_order_is_decided_in_this_method": false}, "notes_on_the_results": {"notes": ["Where the gap without exact exchange is narrow or closed, as it is here, HSE06's electronic permittivity can be far off.", "The remaining notes are on the crystal's structure and ground state.", "Its Eu has a moment of about 6 μB, which marks it as trivalent, or nearly so. The real trivalent ion has no moment in its ground state, since its orbital moment, which is left out here, cancels its spin. r²SCAN also puts its one empty majority-spin 4f level at or just above the Fermi level, which closes any real gap or makes it far too narrow.", "The magnetic order is undecided, since the lowest states are too close to rank with confidence.", "The gap depends on the order: in r²SCAN and on the same k-points, another state, with opposed spins and no net moment, has a gap that is 0.06 eV wider.", "A distortion to a lower symmetry shifts atoms by up to 0.04 Å, which is averaged out in the structure that is given."]}, "run_times": {"this_property": ["HSE06 single point (32 atoms, 24 k-points, spin-polarised): 2.5 min on 16 vCPUs (Intel Xeon).", "HSE06 DFPT permittivity and Born charges with their ground state (32 atoms, 24 k-points, further k-points of its own for the field's response, spin-polarised): 23 min on 32 vCPUs (Intel Xeon).", "Together these used 13 vCPU-hours."]}}